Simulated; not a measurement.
{"formula": "SmGaSb2", "space_group": "C222_1", "property": "orbital make-up of the electronic states", "method": {"name": "r²SCAN+rVV10, with Löwdin's projections of the states", "program": "our DFT code", "known_error": "In our tests on 61 crystals, our DFT code and VASP agreed within 0.05 eV on a centre and 1 point on a share nine times in ten, but another choice of orbitals often changes a share by 10 to 60% of itself, and typically moves a centre by 0.1 eV, or by 0.3 for an early metal's d and 0.7 for a metal's p."}, "notes": ["Our DFT code projects the states on free atoms' orbitals, made orthogonal by Löwdin's method, and our own script averages over energy, so counts and shares are approximate.", "A shell's centre is the mean energy of the middle 80% of its filled states, over all its element's atoms, and its marks are the means around their 10% and 90% points. Its count includes its share of the bonds, so a formally empty shell has one too.", "Energies are from the Fermi level, and states are counted down to −17 eV. A shell may have gaps between its marks, so its centre is a mean and needn't be a level. Weight in a distant band can pull a mark far out, and the centre too.", "Densities of states are of both spins, and are converged to about 5%, except beside narrow peaks and in dips. Those at the Fermi level are averaged over about 0.1 eV, so beside a steep edge they take in its tail.", "The rest of the states lies in shells that aren't named, such as most elements' outer s, or in no orbital, as between the atoms. Most metals' empty p shells aren't projected on, so their neighbours' counts and shares take in part of that weight.", "The d shell of Sm is wide enough to take in part of the neighbours' states, so its weight in the filled states and at the Fermi level can be too high.", "These states are calculated without spin–orbit coupling, which would split Sb 5p.", "The remaining notes are on the crystal's structure and ground state.", "Sm is calculated as trivalent, with its 4f electrons held in the core, so their moment and levels are left out. Its PAW file is pslibrary's, regenerated with an added f projector that was set by agreement with VASP.", "The ground state's values with spin–orbit coupling are our DFT code's without it, plus the changes that VASP finds in r²SCAN, since our DFT code can't add it with our PAW files that hold 4f electrons in the core."], "values": {"filled_shells": {"Sm 5d": {"electrons_per_atom": 2.2, "centre_eV": -2.41, "lower_mark_eV": null, "upper_mark_eV": -0.7}, "Ga 4s": {"electrons_per_atom": 1.1, "centre_eV": -6.12, "lower_mark_eV": -10.1, "upper_mark_eV": -2.0}, "Ga 4p": {"electrons_per_atom": 2.0, "centre_eV": null, "lower_mark_eV": null, "upper_mark_eV": -0.6}, "Sb 5s": {"electrons_per_atom": 1.6, "centre_eV": -9.16, "lower_mark_eV": -11.2, "upper_mark_eV": -4.9}, "Sb 5p": {"electrons_per_atom": 3.4, "centre_eV": -2.57, "lower_mark_eV": -6.0, "upper_mark_eV": -0.8}}, "states_at_the_fermi_level_per_eV_per_atom": 0.2, "mean_states_per_eV_per_atom_in_ranges_from_the_fermi_level": {"−1.5 to 0 eV": 0.6, "−0.3 to 0 eV": 0.27, "0 to 0.3 eV": 0.16, "0 to 1.5 eV": 0.21}, "shares_at_the_fermi_level_percent": {"Sb 5p": 60, "Sm 5d": 16, "Ga 4p": 14, "Sb 5s": 4, "Ga 4s": 3, "the rest": 3}, "states_at_the_fermi_level_per_eV_per_atom_of_its_element": {"Sm 5d": 0.13, "Ga 4s": 0.026, "Ga 4p": 0.12, "Sb 5s": 0.018, "Sb 5p": 0.24}}, "structure": {"cell": {"a": 4.28, "b": 22.235, "c": 4.34}, "sites": [["Sm", "4b", 0, 0.1373, 0.25], ["Ga", "4a", 0.1522, 0, 0], ["Sb", "4b", 0, 0.4094, 0.25], ["Sb", "4b", 0, 0.7505, 0.25]], "relaxed_in": "r²SCAN+rVV10", "starting_structure": "a measured one from the Crystallography Open Database"}, "ground_state": {"method": "r²SCAN+rVV10", "program": "our DFT code", "energy_above_hull_meV_per_atom": 55, "magnetic_order_without_4f_moments": "none"}, "notes_on_the_results": {"notes": ["Part of Ga 4p lies far down, among the s bands, which pull its lower mark down to −9.4 eV, and can pull its centre too, which comes out at −3.55 eV, so neither is given as a value.", "Part of Sm 5d lies far down, among the s bands, which pull its lower mark down to −7.9 eV, so that isn't given as a value.", "Within 1.5 eV of the Fermi level the density of states, per eV and atom and averaged over about 0.1 eV, is highest (0.96) at −1.40 eV. It stays above half of that from −2.78 to −0.43 eV, which reaches beyond those 1.5 eV. Within 1.5 eV of the Fermi level it is lowest (0.13) at +0.55 eV."]}, "run_times": {"this_property": ["Our DFT code, r²SCAN+rVV10 single point with density of states (8 atoms, 648 k-points, 3,840-point k-mesh for the density of states): 1.7 min on 16 vCPUs (AMD EPYC)."]}}